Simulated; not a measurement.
{"formula": "CaCuGa", "space_group": "Imm2", "property": "plasma frequency and Fermi velocity", "method": {"name": "r²SCAN", "program": "The DFT code and BoltzTraP2 26.3.1", "known_error": "In our tests on 28 metals, its plasma frequencies missed the measured ones by 13% in the median and were mostly too high, most of all in the magnets Fe and FeSn, at 1.7 and 2.6 times the measured."}, "notes": ["BoltzTraP2 interpolated the bands from 1855 irreducible k-points. The sums over the Fermi surface are at 300 K, without spin–orbit coupling. The plasma frequency is Drude's, unscreened. All electrons are taken to have one mean free path λ, which isn't calculated. Correlations that make electrons heavier are left out."], "structure": {"cell": {"a": 4.43, "b": 21.629, "c": 7.283}, "sites": [["Ca", "2a", 0, 0, 0], ["Ca", "2b", 0, 0.5, 0.1069], ["Ca", "4d", 0, 0.1638, 0.1077], ["Ca", "4d", 0, 0.3308, 0.995], ["Cu", "4d", 0, 0.0634, 0.3902], ["Cu", "4d", 0, 0.2278, 0.7128], ["Cu", "4d", 0, 0.394, 0.387], ["Ga", "4d", 0, 0.1062, 0.7158], ["Ga", "4d", 0, 0.2724, 0.3868], ["Ga", "4d", 0, 0.4383, 0.7167]], "relaxed_in": "r²SCAN", "starting_structure": "a calculated one from the Open Quantum Materials Database"}, "values": {"plasma_frequency_eV": 3.89, "rms_fermi_velocity_1e5_m_per_s": 4.65, "resistivity_times_mean_free_path_1e-16_ohm_m2": 17.0, "lowest_plasma_frequency_eV": 3.01, "highest_plasma_frequency_eV": 4.49, "resistivity_times_mean_free_path_along_best_axis_1e-16_ohm_m2": 14.2, "resistivity_times_mean_free_path_along_worst_axis_1e-16_ohm_m2": 24.6}, "ground_state": {"method": "r²SCAN", "program": "dft", "energy_above_hull_meV_per_atom": 7, "magnetic_order": "none"}, "notes_on_the_results": {"notes": ["The plasma frequency is 4.49 eV along a, 4.01 along c and 3.01 along b, with a root mean square of 3.89. On their own k-mesh, these sums have 0.52 states per eV and atom at the Fermi level.", "The resistivity times λ is 14.2 × 10⁻¹⁶ Ω m² along a, 15.4 along c and 24.6 along b, with a harmonic mean of 17.0.", "The remaining notes are on the crystal's structure and ground state.", "The crystal lies 7 meV per atom above another structure of this formula, one built by analogy with a form of EuCuGa, in space group Imm2 too but with its atoms arranged differently."]}, "run_times": {"this_property": ["r²SCAN single point with band energies, 11 runs (18 atoms, 200 k-points): from 42 s (bands at 48 k-points) to 3.5 min (bands at 618 k-points) on 16 vCPUs, summing to 23 min.", "BoltzTraP2, band interpolation and Boltzmann transport, 5 runs (18 atoms, 11 bands): from 2 s (48 irreducible k-points) to 13 s (1,855 irreducible k-points) on 4 vCPUs (AMD EPYC), summing to 26 s.", "Together these used 6.2 vCPU-hours."]}}